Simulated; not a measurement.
{"material": "amorphous SiO₂/largely crystalline HfO₂ with an oxide layer of 75% Eu and 25% U", "family": "dipole layers between amorphous silica and largely crystalline hafnia", "design": {"dopant": "Eu", "codopant": "U", "share": 25}, "added_cations_1e14_per_cm2": {"Eu": 5.44, "U": 1.81}, "method": "Learned potentials made this structure. NEP89 quenched the two films, and PET-MAD relaxed them, and then, with every mass set to 25 u, melted the middle of the stack at 5000 K, held it at 3200 K for 4.5 ps, cooled it to 1400 K in 9 ps and then to 100 K, and relaxed it. r²SCAN in VASP at 420 eV (PAW, Γ point, dipole correction) then relaxed it for up to 12 steps, towards 0.12 eV/Å. Atoms tagged 0 stayed where the potentials put them, and those tagged 2 moved as one body. A threshold shift is the vacuum step of a blank, which is the same stack with a layer of HfO₂, less this stack's. The learned potential is poor for open 4f shells, so it melted Y in place of Eu, and only the DFT relaxation tells the two apart. There Eu is trivalent, with its 4f electrons held in the core, so their levels are left out of the gap. Our DFT code has no PAW file of Eu, Gd or Yb with 4f in the core, so VASP calculated these cells. The undoped ones are our DFT code's.", "check_against_measurements": "This method missed its check: for six elements, differences between mean shifts were 0.32 V off, where 0.25 was allowed and predicting no change gives 0.44. That supports a large change's direction, and not its size. The other quantities are unchecked. No measured shift was compared for Eu. No measured shift was compared for U.", "limits": "There is no silicon channel, gate metal or fixed charge, and the layer was put at the interface by hand. The potentials have no explicit long-range electrostatics. PET-MAD's energies favour large dipoles more than r²SCAN's do, so it probably exaggerates differences between layers. The slab's free faces can set its gap. The melt's height is fixed by an assumed volume for each oxide, which the added thickness mostly repeats.", "note": "This is one small glass. Its step scatters from glass to glass by 0.6 to 1.2 V, depending on the layer, so only the mean of many is a prediction. A state's shares are of its weight inside VASP's PAW spheres, and another division would give other shares.", "zero_of_the_shifts": "The blank only adds HfO₂ to HfO₂, which should shift nothing, yet its vacuum step lies 0.26 ± 0.05 V from that of the stack with no layer, for an unknown cause. So the zero of these shifts is unsure by about that much, and those from the blank were mostly more negative than the measured ones.", "threshold_shift_of_all_cells_V": {"mean": -0.337, "standard_error": 0.071, "cells": 123, "mean_from_the_stack_with_no_layer": -0.099}, "r2SCAN": {"vacuum_step_hafnia_less_silica_eV": -0.597, "slab_gap_eV": 1.201, "highest_filled_state_shares": {"Si": 0.0, "O": 0.92, "Hf": 0.05, "Eu": 0.03, "U": 0.0}, "lowest_empty_state_shares": {"Si": 0.0, "O": 0.03, "Hf": 0.0, "Eu": 0.0, "U": 0.97}, "threshold_shift_V": -0.822, "largest_force_left_eV_per_angstrom": 0.167, "dopants": {"Eu": {"effective_coordination_number": 5.53, "oxygen_bond_angstrom": 2.312, "share_of_its_oxygens_on_Si": 0.11, "share_of_its_oxygens_on_Hf": 0.79}, "U": {"effective_coordination_number": 5.03, "oxygen_bond_angstrom": 2.05, "share_of_its_oxygens_on_Si": 0.4, "share_of_its_oxygens_on_Hf": 0.3}}, "Si_O_Si_bridges": 44, "oxygens_on_one_Si": 8, "O_O_bonds": 0}, "structure_from_the_learned_potentials": {"cell_angstrom": [10.5, 10.5, 30.0], "elements": "Si O O Si Si Si Si O O Si Si O Si O O O O O O Si O O Si O O O O Si O Si O Si O O O O O O Si O O O Si O Si O Si Si O Si O Si Si O O Si O O O O O O O Si O Si O O O O O O O O O Hf Hf Hf O O O Hf O Hf O Hf O Hf Hf Hf O O O Hf O O Hf Hf O O Hf Hf O O O Hf O O Hf O O Hf O O O O O Hf Hf O O Hf O O Hf O O Hf Hf O O O O O O O O O O O Hf O O O O Eu O O O Eu O O O O O O O O Eu Eu U U Eu Eu O O O", "tags": "00011000001101010111011001100101111101110100111110001101111001001010101012121222221222212211211211212121112211121121212211221222211121121121112211111111111111111111111", "positions_angstrom": [[0.76, 0.581, 6.065], [4.452, 4.374, 8.231], [8.65, 3.185, 6.954], [3.76, 3.539, 12.293], [10.09, 5.099, 10.498], [4.683, 7.5, 6.764], [5.706, 1.906, 6.157], [0.191, 9.733, 6.771], [2.17, 0.05, 5.412], [8.631, 1.666, 6.365], [6.207, 6.896, 10.728], [4.631, 6.851, 10.412], [9.533, 9.768, 7.914], [7.378, 3.156, 18.793], [4.379, 6.017, 6.151], [0.777, 4.342, 11.341], [1.183, 1.844, 6.99], [1.66, 0.435, 11.052], [8.961, 5.21, 11.642], [8.112, 1.325, 12.153], [5.341, 3.475, 5.893], [5.66, 10.06, 9.448], [5.87, 8.058, 15.685], [3.704, 10.429, 7.667], [3.813, 7.754, 8.12], [4.278, 10.108, 11.651], [0.021, 6.643, 10.197], [9.352, 4.511, 7.558], [2.787, 3.875, 6.254], [1.156, 4.986, 12.82], [4.206, 8.718, 5.774], [7.63, 4.539, 12.225], [10.285, 9.988, 9.332], [7.338, 6.999, 18.713], [9.512, 0.89, 11.406], [7.743, 2.926, 11.932], [7.197, 1.58, 5.614], [6.395, 8.377, 11.411], [3.232, 4.328, 9.311], [6.504, 5.564, 11.6], [8.646, 0.603, 7.607], [3.81, 4.002, 10.761], [1.56, 3.396, 7.201], [2.054, 3.38, 8.747], [3.324, 7.175, 9.541], [2.664, 4.372, 13.175], [0.928, 7.552, 11.212], [3.227, 0.798, 11.231], [2.265, 8.056, 10.395], [7.62, 7.162, 7.913], [9.89, 1.242, 5.372], [4.726, 0.668, 8.697], [5.806, 9.86, 11.072], [3.348, 1.971, 12.352], [8.622, 8.436, 7.91], [0.142, 10.344, 10.87], [7.145, 6.819, 9.414], [3.832, 1.391, 9.831], [5.126, 3.878, 13.053], [9.582, 4.357, 9.154], [0.354, 4.46, 6.922], [0.155, 8.909, 11.661], [4.675, 0.869, 5.437], [4.265, 4.461, 6.606], [8.286, 9.837, 16.098], [3.661, 10.243, 6.042], [2.544, 5.787, 9.301], [8.454, 5.859, 7.329], [0.428, 4.528, 14.156], [5.608, 1.663, 7.774], [2.0, 10.481, 18.814], [6.298, 7.531, 7.026], [2.296, 5.154, 20.527], [6.516, 1.597, 24.626], [7.195, 10.271, 18.967], [5.078, 1.596, 23.1], [6.021, 1.525, 19.237], [10.333, 5.091, 23.096], [6.19, 10.345, 22.814], [8.961, 5.09, 24.564], [3.664, 6.851, 22.621], [10.328, 1.595, 23.097], [9.91, 3.174, 18.838], [5.076, 8.597, 23.106], [3.662, 10.349, 22.618], [7.663, 10.344, 24.198], [8.922, 3.336, 22.613], [3.35, 6.854, 20.511], [7.666, 6.843, 24.199], [7.667, 3.34, 24.196], [0.039, 8.633, 17.19], [10.02, 5.03, 20.933], [3.705, 8.601, 24.578], [0.88, 1.667, 19.427], [7.534, 5.074, 20.57], [8.916, 6.846, 22.614], [3.358, 10.344, 20.569], [8.614, 10.344, 20.479], [1.264, 8.596, 24.625], [2.77, 8.825, 16.497], [2.413, 6.846, 24.203], [8.68, 3.362, 20.538], [6.199, 3.344, 22.805], [10.074, 1.644, 20.99], [2.073, 7.158, 18.769], [3.414, 3.406, 20.468], [0.95, 3.343, 22.805], [6.522, 5.092, 24.626], [3.376, 7.09, 17.076], [6.363, 2.388, 14.852], [4.614, 10.348, 18.997], [2.415, 3.343, 24.2], [1.709, 1.504, 16.316], [2.288, 1.602, 20.856], [0.942, 6.845, 22.812], [4.818, 8.554, 20.898], [0.94, 10.346, 22.812], [8.623, 6.798, 20.518], [2.411, 10.347, 24.202], [8.957, 8.596, 24.569], [7.537, 8.55, 20.737], [6.052, 8.596, 19.215], [3.706, 1.596, 24.575], [3.671, 3.342, 22.617], [8.602, 3.577, 17.229], [6.191, 6.846, 22.815], [1.27, 5.093, 24.625], [10.327, 8.596, 23.098], [5.082, 5.093, 23.102], [4.561, 6.777, 18.829], [4.755, 3.186, 18.982], [10.072, 8.753, 20.888], [8.913, 10.346, 22.611], [4.77, 5.11, 20.951], [4.833, 1.526, 20.961], [6.517, 8.595, 24.628], [2.028, 3.205, 18.868], [4.197, 3.936, 15.703], [1.264, 1.599, 24.627], [7.529, 1.594, 20.717], [0.73, 8.673, 19.165], [8.287, 0.876, 13.69], [3.71, 5.094, 24.57], [8.956, 1.59, 24.571], [9.973, 0.125, 18.863], [8.88, 7.196, 16.993], [6.87, 4.635, 16.725], [4.77, 6.783, 15.448], [5.747, 9.5, 14.903], [6.002, 5.033, 19.032], [1.258, 6.605, 12.505], [9.965, 6.966, 19.054], [5.768, 1.129, 17.07], [2.21, 5.468, 16.785], [9.754, 5.142, 17.005], [7.509, 4.773, 13.852], [7.276, 7.305, 15.543], [6.836, 0.494, 11.574], [0.868, 5.161, 18.79], [1.924, 3.724, 15.565], [7.098, 0.713, 15.47], [5.802, 4.558, 14.931], [3.564, 0.191, 17.023], [10.372, 0.177, 16.596], [2.246, 8.65, 20.717], [5.427, 8.506, 17.209], [8.926, 1.908, 16.28]]}, "structure_after_r2SCAN": {"cell_angstrom": [10.5, 10.5, 30.0], "elements": "Si O O Si Si Si Si O O Si Si O Si O O O O O O Si O O Si O O O O Si O Si O Si O O O O O O Si O O O Si O Si O Si Si O Si O Si Si O O Si O O O O O O O Si O Si O O O O O O O O O Hf Hf Hf O O O Hf O Hf O Hf O Hf Hf Hf O O O Hf O O Hf Hf O O Hf Hf O O O Hf O O Hf O O Hf O O O O O Hf Hf O O Hf O O Hf O O Hf Hf O O O O O O O O O O O Hf O O O O Eu O O O Eu O O O O O O O O Eu Eu U U Eu Eu O O O", "tags": "00011000001101010111011001100101111101110100111110001101111001001010101012121222221222212211211211212121112211121121212211221222211121121121112211111111111111111111111", "positions_angstrom": [[0.76, 0.581, 6.065], [4.452, 4.374, 8.231], [8.65, 3.185, 6.954], [3.755, 3.57, 12.293], [10.078, 5.127, 10.484], [4.683, 7.5, 6.764], [5.706, 1.906, 6.157], [0.191, 9.733, 6.771], [2.17, 0.05, 5.412], [8.631, 1.666, 6.365], [6.193, 6.91, 10.726], [4.615, 6.87, 10.418], [9.533, 9.768, 7.914], [7.324, 3.177, 18.819], [4.379, 6.017, 6.151], [0.776, 4.381, 11.316], [1.183, 1.844, 6.99], [1.651, 0.476, 11.029], [8.941, 5.22, 11.615], [8.091, 1.355, 12.143], [5.341, 3.475, 5.893], [5.656, 10.06, 9.446], [5.784, 8.086, 15.678], [3.704, 10.429, 7.667], [3.813, 7.754, 8.12], [4.27, 10.135, 11.646], [-0.007, 6.681, 10.194], [9.352, 4.511, 7.558], [2.787, 3.875, 6.254], [1.151, 5.029, 12.791], [4.206, 8.718, 5.774], [7.618, 4.554, 12.215], [10.263, 10.006, 9.338], [7.294, 7.061, 18.724], [9.503, 0.914, 11.421], [7.715, 2.946, 11.895], [7.197, 1.58, 5.614], [6.388, 8.39, 11.407], [3.23, 4.332, 9.309], [6.49, 5.586, 11.607], [8.646, 0.603, 7.607], [3.821, 4.011, 10.756], [1.56, 3.396, 7.201], [2.054, 3.38, 8.747], [3.312, 7.184, 9.537], [2.657, 4.424, 13.142], [0.916, 7.59, 11.196], [3.22, 0.828, 11.224], [2.248, 8.082, 10.367], [7.62, 7.162, 7.913], [9.89, 1.242, 5.372], [4.726, 0.668, 8.697], [5.797, 9.872, 11.072], [3.336, 2.001, 12.352], [8.622, 8.436, 7.91], [0.133, 10.38, 10.868], [7.129, 6.817, 9.409], [3.84, 1.41, 9.826], [5.118, 3.91, 13.069], [9.582, 4.357, 9.154], [0.354, 4.46, 6.922], [0.16, 8.95, 11.671], [4.675, 0.869, 5.437], [4.265, 4.461, 6.606], [8.257, 9.791, 16.04], [3.661, 10.243, 6.042], [2.537, 5.791, 9.302], [8.454, 5.859, 7.329], [0.393, 4.58, 14.108], [5.608, 1.663, 7.774], [1.962, 10.508, 18.835], [6.298, 7.531, 7.026], [2.282, 5.191, 20.556], [6.452, 1.633, 24.635], [7.16, 10.314, 19.011], [5.014, 1.632, 23.11], [5.995, 1.555, 19.305], [10.27, 5.127, 23.105], [6.127, 10.381, 22.823], [8.897, 5.126, 24.574], [3.601, 6.887, 22.63], [10.264, 1.632, 23.106], [9.851, 3.152, 18.848], [5.012, 8.633, 23.115], [3.599, 10.385, 22.627], [7.6, 10.38, 24.207], [8.859, 3.372, 22.622], [3.302, 6.908, 20.544], [7.602, 6.88, 24.208], [7.603, 3.377, 24.205], [0.032, 8.613, 17.23], [9.971, 5.045, 20.943], [3.641, 8.637, 24.587], [0.84, 1.675, 19.464], [7.505, 5.111, 20.572], [8.852, 6.882, 22.623], [3.316, 10.374, 20.589], [8.571, 10.373, 20.512], [1.2, 8.632, 24.634], [2.703, 8.876, 16.482], [2.35, 6.882, 24.212], [8.637, 3.394, 20.567], [6.136, 3.38, 22.814], [10.021, 1.673, 21.007], [2.027, 7.218, 18.805], [3.364, 3.425, 20.497], [0.886, 3.38, 22.814], [6.458, 5.128, 24.635], [3.303, 7.163, 17.125], [6.359, 2.489, 14.905], [4.597, 10.396, 19.024], [2.352, 3.38, 24.209], [1.702, 1.565, 16.307], [2.241, 1.618, 20.881], [0.879, 6.882, 22.821], [4.761, 8.602, 20.914], [0.877, 10.383, 22.821], [8.558, 6.844, 20.542], [2.348, 10.383, 24.211], [8.893, 8.632, 24.578], [7.475, 8.584, 20.752], [6.009, 8.648, 19.236], [3.643, 1.632, 24.584], [3.608, 3.378, 22.626], [8.554, 3.543, 17.274], [6.128, 6.883, 22.824], [1.206, 5.129, 24.635], [10.264, 8.632, 23.107], [5.019, 5.129, 23.111], [4.504, 6.881, 18.854], [4.695, 3.167, 19.009], [10.006, 8.782, 20.924], [8.849, 10.382, 22.621], [4.721, 5.141, 20.965], [4.784, 1.552, 20.988], [6.453, 8.631, 24.638], [1.985, 3.209, 18.91], [4.204, 3.987, 15.693], [1.2, 1.635, 24.636], [7.486, 1.631, 20.748], [0.672, 8.703, 19.22], [8.24, 0.935, 13.693], [3.646, 5.131, 24.58], [8.893, 1.627, 24.58], [9.946, 0.112, 18.907], [8.825, 7.2, 16.939], [6.858, 4.66, 16.707], [4.659, 6.826, 15.483], [5.681, 9.548, 14.905], [5.937, 5.083, 19.024], [1.262, 6.648, 12.488], [9.896, 7.022, 19.089], [5.83, 1.142, 17.074], [2.187, 5.534, 16.834], [9.703, 5.095, 16.992], [7.526, 4.79, 13.84], [7.139, 7.246, 15.46], [6.83, 0.505, 11.564], [0.798, 5.19, 18.849], [1.868, 3.783, 15.596], [7.068, 0.727, 15.473], [5.812, 4.632, 14.932], [3.556, 0.246, 17.008], [10.395, 0.151, 16.567], [2.188, 8.696, 20.746], [5.418, 8.561, 17.212], [8.82, 1.859, 16.335]]}, "run_times": ["melt and quench of 2 cells with the learned potential PET-MAD, 64 runs (167 atoms): 3,577 to 6,317 s each on 4 vCPUs (AMD EPYC, Intel Xeon).", "r²SCAN relaxation in VASP, 128 runs (167 atoms): 1,064 to 16,756 s each on 16 vCPUs (AMD EPYC, Intel Xeon).", "HSE06 single point in VASP, 4 runs (167 atoms): 1,799 to 2,546 s each on 16 vCPUs (AMD EPYC)."]}